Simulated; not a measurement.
{"formula": "AgSb4Te7", "space_group": "P-3m1", "property": "Bader charges", "method": {"name": "r²SCAN+rVV10, with Bader's analysis of the density", "program": "our DFT code", "known_error": "In our tests on over 100 crystals, our DFT code's and VASP's mean charges of an element differed by 0.01 e in the median, and by about 0.3 e at most, in perchlorates, where our DFT code's match a calculation with all the electrons."}, "notes": ["Sites are numbered by element in the order of the structure's list, and are given only where an element's atoms differ by 0.05 e or more.", "A Bader charge is not an oxidation state: in a salt it's usually smaller, and in an alloy it also counts how the atoms share the space.", "Our own script averages the atoms' charges, and gives any maximum of the density on a bond between two like atoms of a non-metal or metalloid to those atoms.", "Electrons between the atoms, as in an electride, count as an atom's unless the density has a maximum there.", "The values leave out spin–orbit coupling."], "values": {"mean_charges_e": {"Ag": 0.19, "Sb": 0.59, "Te": -0.37}, "charges_of_unlike_sites_e": {"Te1": -0.5, "Te2": -0.33, "Te3": -0.34, "Te4": -0.37}, "mean_basin_volumes_Å3": {"Ag": 20.0, "Sb": 25.3, "Te": 36.1}}, "structure": {"cell": {"a": 4.249, "c": 23.917}, "sites": [["Ag", "1a", 0, 0, 0], ["Sb", "2d", "1/3", "2/3", 0.1475], ["Sb", "2d", "1/3", "2/3", 0.4165], ["Te", "1b", 0, 0, 0.5], ["Te", "2c", 0, 0, 0.2195], ["Te", "2d", "1/3", "2/3", 0.6552], ["Te", "2d", "1/3", "2/3", 0.9323]], "relaxed_in": "r²SCAN+rVV10", "starting_structure": "a calculated one from the Alexandria database"}, "ground_state": {"method": "r²SCAN+rVV10", "program": "our DFT code", "energy_above_hull_meV_per_atom": 0, "magnetic_order": "none"}, "notes_on_the_results": {"notes": ["The remaining notes are on the crystal's structure and ground state.", "The ground state's Fermi level lies about 0.3 eV below a gap of about 0.4 eV, with 1 hole between them for every 12 atoms."]}, "run_times": {"this_property": ["Our DFT code, r²SCAN+rVV10 single point with Bader charges (12 atoms, 288 k-points): 16 s on 16 vCPUs (AMD EPYC)."]}}